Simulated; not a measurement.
{"kind": "the pinning of a ferroelectric domain wall by a point defect", "material": "HfO₂", "phase": "the polar orthorhombic phase (Pca2₁), with its long axis a, its polar and spacer layers of oxygen stacked along b, and its polar axis c. Its non-polar parent is taken as the cubic fluorite", "condition": "on its own relaxed lattice", "wall": "180° wall on (010), with the tetragonal pattern reversed and the polar layers in register, which is locally Pbca", "domains": "B is A under the operation (a,b,−c) about a cation's site of the cubic fluorite. The tetragonal pattern is the oxygen columns' alternating shift along a.", "route": "As the wall moves, the threefold oxygens pass through the cations' plane, into the next tetrahedron along c. A layer that is half switched shears towards the monoclinic phase, and isn't counted as a form of this wall.", "defect": "Ta in place of Hf paired with N in place of O, neutral", "site": "at (0, 0, 0) and (0.25, −0.25, 0.25) of the non-polar parent's cell. The oxygen's site has 3 cation neighbours in A and 3 in B", "method": "Plane-wave PAW DFT at 0 K, with no applied field and no zero-point energy, in our DFT code, whose builds are named with the runs below. The main method is r²SCAN+rVV10, on whose forces the structures were relaxed. The periodic cell has 168 sites and two walls, and is 35 Å long. Its vectors are held at the clean cell's, midway through a step. The defect repeats every 7.3 Å along the wall, one to 53 Å², and every energy is for that area. One wall was put at 4 places, 5.0 Å apart. At each, the defect began on its own site, wherever the switching had carried that, and its diffusion wasn't searched. Deep in a domain the defect lies 11.9 Å or more from either wall. Each time DFT relaxed it, the learned potential PET-MAD then relaxed 11 shaken copies, and DFT tried the lowest other forms that it found, and those from the wall's other places, if any. PET-MAD also relaxed up to 12 starts each time with one nearby oxygen moved by about 1 Å. DFT tried up to three low forms from those, and any like forms from the other places, short of a hop, which lowered none of the structures. Switching carries one part of the defect along, and a wall that leaves it behind wasn't calculated. A wall's stated distance leaves out any slide or lean of under a fifth of a step. At its lowest place, the host's moves and any empty site count from a clean cell whose wall lies only about there, which can shift them by 0.1 Å or more. A climbing elastic band joins each place to the next. It began on the clean wall's path, and on another too where PET-MAD found a lower one from other orders of the moving rows. The values in r²SCAN, PBEsol, LDA and HSE06 are single points on the main method's structures, stretched to each one's own lattice, which tend to agree better than separate relaxations would. Our DFT code's energies are on a shifted 2×2×1 k-mesh, at a cutoff of 540 eV (510 in HSE06). Its search for lower electronic states was on for each of those points, which were closed shells, without spin.", "numerical_checks": "For 55 cases in AlN, GaN and ZnO, a cell of 1.5 or 2 times the area, with longer columns, changed 54 bindings by 0.012 eV on average (7% of their mean size, and 0.15 eV at most, though some under 0.04 eV rose by half or more), and one by 0.22 eV, or 46% (GaN's N vacancy with a charge of +3, which took another form in the wider cell). But the barrier through the defect, less the clean wall's, fell in 46 of the 47 that have one, on average by about 100% of its mean size, and in nine enough to change its sign. For three defects in PbTiO₃, at 2.25 times the area, those two changes were 27% and 87%. For six at HfO₂'s Pbca wall, at twice the area, they were 7% and 104%, and for a charged vacancy the second changed sign. At another of HfO₂'s (010) walls three bindings fell by 8 to 38%, most for a charged vacancy that had held the wall partway through a step. So barriers, and such bindings, hold only for the cell that is named. Other walls of fluorites, and the niobates, hadn't been compared so. In 16 cases VASP's bindings on the same structures differed by 4% on average. Three times as many shaken copies changed none of 15 defects in AlN, HfO₂ and PbTiO₃ by over 1 meV, but shakes can miss a lower form altogether. Only fluorites can have had such starts, and the method says if they did. ", "series": ["The 180° wall on (010), with the tetragonal pattern reversed and the polar layers in register, which is locally Pbca, moving so that the threefold oxygens pass through the cations' plane, into the next tetrahedron along c, in HfO₂, on its own relaxed lattice, with a defect at (0, 0, 0) and (0.25, −0.25, 0.25) of the non-polar parent's cell, in a supercell of 168 sites, changing the defect", "The 180° wall on (010), with the tetragonal pattern reversed and the polar layers in register, which is locally Pbca, moving so that the threefold oxygens pass through the cations' plane, into the next tetrahedron along c, with Ta in place of a cation paired with N in place of O, neutral, at (0, 0, 0) and (0.25, −0.25, 0.25) of the non-polar parent's cell, in a supercell of 168 sites, changing the crystal"], "lab_check": "No measured wall energy, barrier or binding energy was found for HfO₂ or ZrO₂, so these values are unchecked. Of the first twelve 180° walls calculated in Hf₀.₅Zr₀.₅O₂, the main method's lowest is the one that is locally Pbca, which is the one that has been imaged (PMC8814215). That is a weak test, since earlier calculations agree. A preprint's line scans find more La at two of HfO₂'s walls than in the domains (arXiv:2603.15041), and our mark, set beforehand, was that La paired with a vacancy binds by over 0.05 eV at more than half of the walls. It does so at four of the six that were calculated, one of them by only 0.07 eV, and the other two give no binding, since the vacancy hops. That too is weak, as it tests only a sign, and our rule for telling a hop was settled after those runs.", "frame": "The wall lies in the xy plane, with the domain A above it and B below, and a step moves it upwards, so that B grows. From the non-polar parent, A's cations are shifted against its anions towards +x, and B's towards −x, and at a 90° wall both towards +z as well. A row is a line of atoms along x.", "meanings": "The binding energy is how far the lowest of the wall's places lies below the defect deep in the domain that it prefers. It's about zero or negative for a defect that repels the wall. It's counted from the named site, and another may be far lower even in a domain. The highest climb is the largest rise from any place to a later one as the wall passes, where steps beyond those calculated are taken to have the clean barrier.", "binding_energy_eV": {"r²SCAN+rVV10": 0.084, "r²SCAN": 0.089, "PBEsol": 0.081, "LDA": 0.078, "HSE06": 0.092}, "energy_deep_in_B_less_that_deep_in_A_eV": {"r²SCAN+rVV10": 0.0, "r²SCAN": 0.0, "PBEsol": 0.0, "LDA": 0.001, "HSE06": 0.0}, "clean_wall's_barrier_eV": {"r²SCAN+rVV10": 0.826, "r²SCAN": 0.856, "PBEsol": 0.806, "LDA": 0.84, "HSE06": 0.93}, "barrier_of_the_step_through_the_defect_upwards_and_downwards_eV": {"r²SCAN+rVV10": [0.835, 0.937], "r²SCAN": [0.864, 0.972], "PBEsol": [0.821, 0.919], "LDA": [0.851, 0.945], "HSE06": [0.944, 1.055]}, "highest_climb_to_pass_the_defect_upwards_and_downwards_eV": {"r²SCAN+rVV10": [0.911, 0.937], "r²SCAN": [0.945, 0.973], "PBEsol": [0.888, 0.919], "LDA": [0.918, 0.945], "HSE06": [1.022, 1.055]}, "agreement": "The methods agree on the sign of the defect's binding energy to the wall, and span 15% of the largest value. The methods agree on the sign of the barrier of the step through the defect, as the mean of its two directions, less the clean wall's, and span 17% of the largest value. The methods agree on the sign of the highest climb to pass the defect, in the harder direction, less the clean wall's barrier, and span 16% of the largest value.", "as_the_wall_passes": {"states": ["defect deep in A", "wall 8.1 Å below the pair's middle", "top of band 1", "wall 3.1 Å below the pair's middle", "top of band 2", "wall 1.9 Å above the pair's middle", "top of band 3", "wall 6.9 Å above the pair's middle", "defect deep in B"], "energies_eV": {"r²SCAN+rVV10": [0.0, 0.003, 0.853, 0.018, 0.853, -0.084, 0.772, -0.005, 0.0], "r²SCAN": [0.0, 0.003, 0.885, 0.019, 0.883, -0.089, 0.801, -0.004, 0.0], "PBEsol": [0.0, 0.002, 0.832, 0.017, 0.837, -0.081, 0.752, -0.005, 0.0], "LDA": [0.0, 0.001, 0.864, 0.015, 0.867, -0.078, 0.785, -0.005, 0.001], "HSE06": [0.0, 0.003, 0.96, 0.02, 0.963, -0.092, 0.872, -0.004, 0.0]}}, "in_r²SCAN+rVV10": {"clean_wall_energy_mJ_per_m2": -39, "single_domain": {"lattice_Å": {"a": 5.231, "b": 5.018, "c": 5.043}, "change_of_polarisation_as_the_wall_passes_by_Berry_phases_µC_per_cm2": 136.1}, "deep_in_A": {"Ta in place of Hf": {"distances_to_the_nearest_counter_ions_Å": [1.91, 1.97, 2.08, 2.1, 2.18, 2.19, 2.25, 3.37], "Bader_charge": 2.92}, "N in place of O": {"distances_to_the_nearest_counter_ions_Å": [1.91, 2.06, 2.17, 3.26], "Bader_charge": -1.61}, "from_the_first_part_to_the_second_Å": [0.6, 1.58, -0.89], "furthest_move_of_a_host_atom": "O, by 0.09 Å"}, "deep_in_B": {"Ta in place of Hf": {"distances_to_the_nearest_counter_ions_Å": [1.91, 1.97, 2.08, 2.09, 2.18, 2.19, 2.26, 3.37], "Bader_charge": 2.92}, "N in place of O": {"distances_to_the_nearest_counter_ions_Å": [1.91, 2.06, 2.17, 3.26], "Bader_charge": -1.61}, "from_the_first_part_to_the_second_Å": [-0.6, 1.58, -0.89], "furthest_move_of_a_host_atom": "O, by 0.09 Å"}, "at_the_lowest_of_the_wall's_places": {"Ta in place of Hf": {"distances_to_the_nearest_counter_ions_Å": [1.9, 1.97, 2.09, 2.12, 2.15, 2.16, 2.3, 3.32], "Bader_charge": 2.9}, "N in place of O": {"distances_to_the_nearest_counter_ions_Å": [1.9, 2.07, 2.19, 3.28], "Bader_charge": -1.6}, "from_the_first_part_to_the_second_Å": [-0.58, 1.58, -0.87], "furthest_move_of_a_host_atom": "O, by 0.08 Å"}}, "from_the_last_filled_level_to_the_first_empty_one_on_the_k-mesh_deep_in_A_deep_in_B_and_at_the_lowest_place_eV": {"r²SCAN+rVV10": [3.81, 3.81, 3.88], "HSE06": [4.75, 4.75, 4.83], "with_the_walls_and_no_defect": {"r²SCAN+rVV10": 5.1, "HSE06": 6.25}}, "structure_in_r²SCAN+rVV10": {"about": "The atoms within 3.9 Å of the first-named part of the defect at the lowest of the wall's places, in Å from it.", "atoms": ["Ta 0.000 0.000 0.000", "N -0.576 1.583 -0.873", "O -0.549 -0.994 -1.615", "O 1.872 0.324 -0.873", "O -1.225 0.926 1.466", "O -1.252 -1.485 0.929", "O 1.258 1.037 1.414", "O 1.255 -1.662 0.968", "Hf -2.483 2.129 0.043", "O -3.173 0.359 -0.915", "Hf 2.544 2.141 0.050", "O 1.935 -2.265 -1.689", "Hf -0.019 2.501 2.360", "Hf 2.495 -0.486 2.345", "Hf -2.538 -0.482 2.362", "O 0.639 -0.970 3.321", "Hf -0.005 -2.716 2.332", "Hf 0.071 2.485 -2.622", "Hf -2.448 -0.465 -2.628", "Hf 2.591 -0.487 -2.633", "O -0.647 -3.603 -0.917", "Hf 0.078 -2.764 -2.622", "O -1.184 0.916 -3.593"]}, "run_times": ["r²SCAN+rVV10 relaxation of the unit cell in our DFT code, with starts or steps proposed by the learned potential PET-MAD, and its Berry phases (12 atoms): 73 s on 8 vCPUs (AMD EPYC).", "r²SCAN+rVV10 relaxations and elastic bands of a clean wall in our DFT code, with starts or steps proposed by the learned potential PET-MAD (84 atoms): 2,595 s on 8 vCPUs (AMD EPYC).", "r²SCAN+rVV10 single points in our DFT code, with a search for lower electronic states, 2 runs (84 to 168 atoms): 558 to 1,245 s each on 8 vCPUs (AMD EPYC).", "r²SCAN+rVV10 relaxations and elastic bands of the clean wall in the defect's cell, in our DFT code, with starts or steps proposed by the learned potential PET-MAD (168 atoms): 2,444 s on 16 vCPUs (AMD EPYC).", "r²SCAN+rVV10 relaxations of the defect with the wall at one place, in our DFT code, with starts or steps proposed by the learned potential PET-MAD, 6 runs (168 atoms): 201 to 472 s each on 16 vCPUs (AMD EPYC, AMD EPYC 9755, AMD EPYC 9R45, Intel Xeon, Intel Xeon 6975P-C).", "r²SCAN+rVV10 relaxations in our DFT code, where the defect's forms at the wall's places differed, from each other's: 19 s on 16 vCPUs (Intel Xeon).", "a search by the learned potential PET-MAD for forms of the defect with one anion moved far, and r²SCAN+rVV10 relaxations in our DFT code of any low ones, 6 runs: 85 to 183 s each on 16 vCPUs (AMD EPYC, AMD EPYC 9755, Intel Xeon).", "r²SCAN+rVV10 elastic bands of one step of the wall, in our DFT code, with starts or steps proposed by the learned potential PET-MAD, 3 runs (168 atoms): 949 to 2,271 s each on 16 vCPUs (AMD EPYC, Intel Xeon).", "r²SCAN relaxation of the unit cell in our DFT code, with starts or steps proposed by the learned potential PET-MAD, and its Berry phases (12 atoms): 61 s on 8 vCPUs (AMD EPYC).", "r²SCAN single points in our DFT code, with a search for lower electronic states (168 atoms): 1,211 s on 8 vCPUs (AMD EPYC).", "PBEsol relaxation of the unit cell in our DFT code, with starts or steps proposed by the learned potential PET-MAD, and its Berry phases (12 atoms): 63 s on 8 vCPUs (AMD EPYC).", "PBEsol single points in our DFT code, with a search for lower electronic states (168 atoms): 417 s on 8 vCPUs (AMD EPYC).", "LDA relaxation of the unit cell in our DFT code, with starts or steps proposed by the learned potential PET-MAD, and its Berry phases (12 atoms): 55 s on 8 vCPUs (AMD EPYC).", "LDA single points in our DFT code, with a search for lower electronic states (168 atoms): 275 s on 8 vCPUs (AMD EPYC).", "HSE06 relaxation of the unit cell in our DFT code, with starts or steps proposed by the learned potential PET-MAD (12 atoms): 63 s on 8 vCPUs (AMD EPYC).", "HSE06 single points in our DFT code, with a search for lower electronic states (168 atoms): 107 s on one H200.", "r²SCAN+rVV10 single points in our DFT code, with a search for lower electronic states (168 atoms): 1,763 s on 16 vCPUs (Intel Xeon).", "r²SCAN single points in our DFT code, with a search for lower electronic states (168 atoms): 4,706 s on 16 vCPUs (Intel Xeon).", "PBEsol single points in our DFT code, with a search for lower electronic states (168 atoms): 939 s on 16 vCPUs (Intel Xeon).", "LDA single points in our DFT code, with a search for lower electronic states (168 atoms): 650 s on 16 vCPUs (Intel Xeon).", "HSE06 single points in our DFT code, with a search for lower electronic states (168 atoms): 16,528 s on 16 vCPUs (Intel Xeon)."]}